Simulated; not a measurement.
{"formula": "Bi6FeNb3O18", "space_group": "P1", "property": "band gap and magnetic moments under pressure", "method": {"name": "r²SCAN+U (U = 2.5 eV on Fe), from cells of slightly less and more volume with the shape and atoms relaxed, at 0 K", "program": "dft", "known_error": "In our tests of r²SCAN on nine mostly stiff crystals without moments, the gap's dE/d ln V was on average 1.0 eV from the measured one and its dE/dP 7 meV per GPa, though a soft crystal's error per GPa can be many times that, and those tests say nothing of a magnet's slopes."}, "notes": ["The slopes leave out spin–orbit coupling, which can change them.", "The remaining notes are on the crystal's structure and ground state.", "In our tests on oxides, the gap in r²SCAN with a U missed measured ones by 0.5 eV on average, and was about as often too wide as too narrow.", "r²SCAN+U can choose the wrong magnetic order, or give one to a crystal that really has none."], "caution": "Some of these results are doubtful; see the notes after them.", "structure": {"cell": {"a": 5.44, "b": 5.501, "c": 13.093, "alpha": 90.2, "beta": 101.65, "gamma": 90.24}, "sites": [["Bi", "1a", 0, 0, 0], ["Bi", "1a", 0.0399, 0.5111, 0.1948], ["Bi", "1a", 0.2661, 0.509, 0.6153], ["Bi", "1a", 0.4432, 0.4691, -0.0043], ["Bi", "1a", 0.5887, 0.99, 0.1997], ["Bi", "1a", 0.7448, 1.0124, 0.6157], ["Fe", "1a", 0.3341, 0.0652, 0.7767], ["Nb", "1a", 0.1676, 0.0591, 0.4279], ["Nb", "1a", 0.6678, 0.561, 0.4285], ["Nb", "1a", 0.8417, 0.5696, 0.7793], ["O", "1a", 0.026, 0.305, 0.7303], ["O", "1a", 0.0282, 0.0651, 0.2878], ["O", "1a", 0.0944, 0.7959, 0.7327], ["O", "1a", 0.247, 0.2742, 0.1003], ["O", "1a", 0.2697, 0.7697, 0.1008], ["O", "1a", 0.329, 0.1111, 0.5989], ["O", "1a", 0.3455, 0.0947, 0.921], ["O", "1a", 0.3699, 0.3777, 0.4253], ["O", "1a", 0.4648, 0.8795, 0.4281], ["O", "1a", 0.5278, 0.3925, 0.7676], ["O", "1a", 0.6435, 0.8851, 0.7673], ["O", "1a", 0.6665, 0.5897, 0.2877], ["O", "1a", 0.6707, 0.6074, 0.5977], ["O", "1a", 0.7505, 0.2745, 0.1006], ["O", "1a", 0.7781, 0.7738, 0.1031], ["O", "1a", 0.9064, 0.3067, 0.468], ["O", "1a", 0.968, 0.5627, 0.9194], ["O", "1a", 0.9698, 0.8057, 0.4714]], "relaxed_in": "r²SCAN+U (U = 2.5 eV on Fe)", "starting_structure": "a calculated one from the Materials Project"}, "values": {"gap_slope_with_pressure_meV_per_GPa": 13.0, "gap_slope_with_log_volume_eV": -0.94, "least_direct_gap_slope_with_log_volume_eV": -0.73, "log_moment_slope_with_log_volume": 0.02, "hydrostatic_bulk_modulus_GPa": 72.1}, "ground_state": {"method": "r²SCAN+U", "program": "dft", "energy_above_hull_meV_per_atom": 0, "band_gap_eV": 2.7, "band_gap_with_spin_orbit_eV": 2.64, "magnetic_order": "antiferromagnetic"}, "notes_on_the_results": {"notes": ["With 2% less and more volume (steps of 0.02 in ln V), and the shape and atoms relaxed, in the same magnetic order, the pressure changes by +1.55 and −1.34 GPa, which is a bulk modulus of 72.1 GPa. Each 1% of volume changes a by 0.25%, b by 0.37% and c by 0.37%, and the angles too.", "The r²SCAN+U gap changes by +22 meV when squeezed and by −16 meV when stretched, so dE/d ln V is −0.94 eV and dE/dP is 13.0 meV per GPa.", "The least direct gap changes by +13 meV when squeezed and by −16 meV when stretched, so its dE/d ln V is −0.73 eV and its dE/dP is 10.1 meV per GPa.", "The integral of the spin density's size, which is 0.18 μB per atom, changes by −0.05% when squeezed and by +0.04% when stretched, so d ln m/d ln V is 0.02.", "A slope of under 1 eV in the volume is within the method's error, so even its sign is unsure."]}, "run_times": {"this_property": ["r²SCAN+U relaxation in a fixed cell, 9 runs (56 atoms, 60 k-points, spin-polarised): from 4.4 min (5 steps) to 25 min (10 steps) on 16 vCPUs, summing to 2.2 h.", "r²SCAN+U single point with band energies, 3 runs (56 atoms, 60 k-points, bands at 30 k-points, spin-polarised): 5.5 to 5.9 min each on 16 vCPUs (Intel Xeon), summing to 17 min.", "Together these used 40 vCPU-hours."]}}